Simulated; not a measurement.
{"formula": "Y6AlSb2", "space_group": "P-62m", "property": "relaxed structure and formation energy", "method": {"name": "r²SCAN+rVV10", "program": "dft", "known_error": "On compounds with a large volume per atom in our tests, it missed measured formation enthalpies by 0.06 eV per atom and volumes by 1.7% on average. Its competing phases and elements may have used any of our builds. Put on one zero, their energies agreed within 0.13 meV per atom in nine of ten, but about one magnetic run in fifty ended in another state."}, "notes": ["A learned potential took the relaxation's first steps, and DFT finished it. No distortion of lower symmetry was looked for, except any that an order of spins or orbitals brings, so the crystal may be unstable against one.", "The values with spin–orbit coupling rest on a further run, with no atom moved and the spins started along c. All the others leave it out.", "The hull is built from a list of measured and predicted phases of these elements, in the same method. Most of those were relaxed by a learned potential and then loosely by DFT, which in a few left the potential's cell as it was.", "In our tests the cohesive energies of 22 transition metals missed by 0.4 eV per atom on average, and a compound carries its elements' errors in proportion.", "The states at the Fermi level are averaged over about 0.1 eV.", "A label such as Y1 counts that element's sites, in the structure's order.", "The formation energy is relative to hcp Y (ferromagnetic in r²SCAN+rVV10, unlike the real metal; the moments lower that metal by about 40 meV per Y atom), fcc Al and rhombohedral Sb.", "Our list of phases has no other structure of this formula, so none was compared.", "r²SCAN+rVV10 can give a metal moments that are too large, or that the real one lacks, and can choose the wrong order."], "structure": {"cell": {"a": 8.134, "c": 4.424}, "sites": [["Y", "3f", 0.4086, 0, 0], ["Y", "3g", 0.7547, 0, 0.5], ["Al", "1a", 0, 0, 0], ["Sb", "2d", "1/3", "2/3", 0.5]], "relaxed_in": "r²SCAN+rVV10", "before_relaxation": {"source": "a calculated one from the Alexandria database", "space_group": "P-62m", "cell": {"a": 8.25, "c": 4.339}, "sites": [["Y", "3f", 0.405, 0, 0], ["Y", "3g", 0.7516, 0, 0.5], ["Al", "1a", 0, 0, 0], ["Sb", "2d", "1/3", "2/3", 0.5]]}}, "values": {"formation_energy_eV_per_atom": -0.789, "energy_above_hull_meV_per_atom": 0, "cohesive_energy_eV_per_atom": 4.72, "band_gap_eV": 0.0, "states_at_fermi_level_per_eV_per_atom": 0.69, "unenhanced_sommerfeld_coefficient_mJ_per_K2_per_mol_of_atoms": 1.63, "density_g_per_cm3": 5.27, "volume_Å3_per_atom": 28.16, "magnetic_order": "ferromagnetic", "kind_of_order_is_decided_in_this_method": true, "net_moment_μB_per_formula_unit": 5.94, "formation_energy_with_spin_orbit_eV_per_atom": -0.789, "band_gap_with_spin_orbit_eV": 0.0, "states_at_fermi_level_with_spin_orbit_per_eV_per_atom": 0.7, "dimensions_of_bonding": 3, "is_polar": false, "nearest_neighbours_Å": {"Y–Al": 2.98, "Y–Sb": 3.13}, "neighbours": {"Y1": "4 Sb at 3.31 Å, 1 Al at 3.32 Å and 6 Y (2 at 3.58 and 4 at 3.65 Å)", "Y2": "2 Al at 2.98 Å, 2 Sb at 3.13 Å and 8 Y (2 at 3.46, 2 at 3.58 and 4 at 3.65 Å)", "Al": "9 Y (6 at 2.98 and 3 at 3.32 Å) [tricapped trigonal prism]", "Sb": "9 Y (3 at 3.13 and 6 at 3.31 Å) [tricapped trigonal prism]"}, "lowest_mixture_of_other_formulas": [{"formula": "Y10Al3Sb3", "space_group": "P-62m", "share_of_atoms": 0.593, "formation_energy_eV_per_atom": -0.762, "structure_is_by_analogy": true}, {"formula": "Y5Sb3", "space_group": "P6_3/mcm", "share_of_atoms": 0.296, "formation_energy_eV_per_atom": -1.117, "structure_is_from": "the Materials Project"}, {"formula": "Y", "share_of_atoms": 0.111}], "energy_above_that_mixture_meV_per_atom": -6}, "run_times": {"relaxation_and_ground_state": ["The learned potential PET-MAD, first guess at the structure, which DFT may not use (9 atoms): 14 s on 4 vCPUs (AMD EPYC).", "r²SCAN+rVV10 single point, 4 runs (9 atoms): from 13 s (225 k-points, light settings) to 30 s (250 k-points, spin-polarised, light settings) on 4 vCPUs, summing to 97 s.", "r²SCAN+rVV10 single point, 13 runs (spin-polarised): from 12 s (9 atoms, 360 k-points, light settings) to 68 s (18 atoms, 198 k-points) on 16 vCPUs (AMD EPYC), summing to 7.6 min.", "r²SCAN+rVV10 relaxation, 6 runs (spin-polarised): from 24 s (9 atoms, 225 k-points, 6 steps) to 1.8 min (18 atoms, 72 k-points, 8 steps) on 16 vCPUs (AMD EPYC), summing to 6.5 min.", "r²SCAN+rVV10 single point (9 atoms, 225 k-points, spin-polarised, light settings): 2.5 min on 4 vCPUs (AMD EPYC).", "r²SCAN+rVV10 single point with band energies (9 atoms, 396 k-points, bands at 98 k-points, spin-polarised): 28 s on 16 vCPUs (AMD EPYC).", "r²SCAN+rVV10 single point with density of states (9 atoms, 112 k-points, 896-point k-mesh for the density of states, spin-polarised): 13 s on 16 vCPUs (AMD EPYC).", "r²SCAN+rVV10+SOC single point with density of states (9 atoms, 112 k-points, 896-point k-mesh for the density of states): 46 s on 16 vCPUs (AMD EPYC).", "Together these used 4.4 vCPU-hours."]}}